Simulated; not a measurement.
{"formula": "SiCl2", "space_group": "Pnma", "property": "effective masses", "method": {"name": "r²SCAN+rVV10 without spin–orbit coupling or phonons, as the bare bands' conductivity masses, averaged over each edge's carriers at 300 K", "program": "The DFT code and BoltzTraP2 26.3.1", "known_error": "In our tests against HSE06 with spin–orbit coupling, r²SCAN's mean masses were 8% off for the electrons of 12 semiconductors and 13% off for the holes of nine, which were mostly too light."}, "notes": ["A carrier's mass is the harmonic mean over directions.", "The distance to the next band is the least at one k-point, among the states within 0.1 eV of the edge.", "Coordinates of k are in the reciprocal axes of the conventional cell.", "The remaining notes are on the crystal's structure and ground state.", "The gap of a halide in r²SCAN+rVV10 is typically 25 to 35% too narrow, by our tests."], "structure": {"cell": {"a": 6.49, "b": 3.954, "c": 12.7}, "sites": [["Si", "4c", 0.0947, 0.25, 0.0126], ["Cl", "4c", 0.202, 0.25, 0.1645], ["Cl", "4c", 0.3327, 0.25, 0.9065]], "relaxed_in": "r²SCAN+rVV10", "starting_structure": "a calculated one from the Materials Project"}, "values": {"electron_mass_mₑ": 0.44, "electron_masses_by_direction_mₑ": {"along b": 0.16, "along a": 3.2, "along c": 3.5}, "electron_density_of_states_mass_mₑ": 1.1, "effective_density_of_conduction_states_at_300_K_per_cm3": 2.9e+19, "conduction_bottom_at": "Γ", "distance_to_the_next_conduction_band_eV": 0.0, "hole_mass_mₑ": 0.66, "hole_masses_by_direction_mₑ": {"along b": 0.24, "along a": 3.5, "along c": 17}, "hole_density_of_states_mass_mₑ": 2.9, "effective_density_of_valence_states_at_300_K_per_cm3": 1.3e+20, "valence_top_at": "near k = (0.4, 0, 0)", "distance_to_the_next_valence_band_eV": 0.0}, "ground_state": {"method": "r²SCAN+rVV10", "program": "dft", "energy_above_hull_meV_per_atom": 75, "magnetic_order": "none"}, "notes_on_the_results": {"notes": ["The remaining notes are on the crystal's structure and ground state.", "The crystal's relaxation began in space group P2_12_12_1 with 12 atoms in the primitive cell, and ended within 0.03 Å of the higher symmetry of space group Pnma."]}, "run_times": {"this_property": ["r²SCAN+rVV10 single point with band energies, 6 runs (12 atoms, 30 k-points): from 8 s (bands at 42 k-points) to 19 s (bands at 320 k-points) on 16 vCPUs (AMD EPYC), summing to 88 s.", "r²SCAN+rVV10 single point with band energies (12 atoms, 30 k-points, bands at 1 k-point): 9 s on 4 vCPUs (AMD EPYC).", "BoltzTraP2, band interpolation and Boltzmann transport (12 atoms, 4 bands, 579 irreducible k-points): 12 s on 4 vCPUs (Intel Xeon).", "Together these used 25 vCPU-minutes."]}}